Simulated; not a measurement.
{"formula": "CaSc2ZrO6", "space_group": "R3", "property": "infrared spectrum", "method": {"name": "r²SCAN, from the harmonic vibrations at Γ and the Born charges", "program": "dft", "known_error": "In our tests of r²SCAN on 200 measured infrared and Raman lines of 41 crystals, half of the frequencies were within 1.6% and nine in ten within 7%, soft ones worst, but no intensity was compared with a measurement."}, "notes": ["By symmetry, the optical modes are 9A + 9E, seen in both Raman and infrared spectra.", "Only a few kinds of bond are examined in naming a mode's motion, so it may also stretch others.", "The lines are at their harmonic, transverse frequencies. Stability away from Γ wasn't calculated. Intensities are areas, averaged over directions and for a mole of the formula as it's written. A relative one has the largest as 100. Brackets give the direction of the field that is absorbed. Only the main shares of the kinetic energy are given.", "The remaining notes are on the crystal's structure and ground state.", "The gap in r²SCAN is typically 20 to 30% too narrow, by our tests."], "caution": "Some of these results are doubtful; see the notes after them.", "values": {"infrared_active_lines": 18, "strongest_line_cm-1": 307, "its_intensity_km_per_mol": 2191, "total_intensity_km_per_mol": 10946, "highest_polar_longitudinal_frequency_cm-1": 711, "lines": [{"frequency_cm-1": 176, "symmetry": "A (∥ c)", "relative_intensity": 0, "raman_active": true, "kinetic_energy": "Ca 48%, Zr 24%, Sc 23%"}, {"frequency_cm-1": 228, "symmetry": "E (⊥ c)", "relative_intensity": 4, "raman_active": true, "kinetic_energy": "Zr 35%, Ca 35%, Sc 18%"}, {"frequency_cm-1": 232, "symmetry": "A (∥ c)", "relative_intensity": 23, "raman_active": true, "kinetic_energy": "Ca 28%, Sc 27%, Zr 23%"}, {"frequency_cm-1": 246, "symmetry": "E (⊥ c)", "relative_intensity": 6, "raman_active": true, "kinetic_energy": "O 56%, Sc 20%"}, {"frequency_cm-1": 283, "symmetry": "E (⊥ c)", "relative_intensity": 27, "raman_active": true, "kinetic_energy": "O 39%, Sc 32%, Ca 26%"}, {"frequency_cm-1": 291, "symmetry": "A (∥ c)", "relative_intensity": 65, "raman_active": true, "kinetic_energy": "Sc 55%, O 43%", "motion": "stretches Sc–O"}, {"frequency_cm-1": 307, "symmetry": "E (⊥ c)", "relative_intensity": 100, "raman_active": true, "kinetic_energy": "O 55%, Sc 37%", "motion": "stretches Sc–O"}, {"frequency_cm-1": 335, "symmetry": "E (⊥ c)", "relative_intensity": 62, "raman_active": true, "kinetic_energy": "O 50%, Sc 35%"}, {"frequency_cm-1": 339, "symmetry": "A (∥ c)", "relative_intensity": 0, "raman_active": true, "kinetic_energy": "O 98%"}, {"frequency_cm-1": 361, "symmetry": "A (∥ c)", "relative_intensity": 1, "raman_active": true, "kinetic_energy": "Sc 48%, O 29%, Zr 16%"}, {"frequency_cm-1": 404, "symmetry": "E (⊥ c)", "relative_intensity": 94, "raman_active": true, "kinetic_energy": "O 91%"}, {"frequency_cm-1": 420, "symmetry": "A (∥ c)", "relative_intensity": 46, "raman_active": true, "kinetic_energy": "O 85%", "motion": "stretches Sc–O"}, {"frequency_cm-1": 436, "symmetry": "E (⊥ c)", "relative_intensity": 21, "raman_active": true, "kinetic_energy": "O 75%, Sc 21%", "motion": "stretches Sc–O"}, {"frequency_cm-1": 453, "symmetry": "A (∥ c)", "relative_intensity": 8, "raman_active": true, "kinetic_energy": "O 90%", "motion": "stretches Zr–O"}, {"frequency_cm-1": 482, "symmetry": "E (⊥ c)", "relative_intensity": 33, "raman_active": true, "kinetic_energy": "O 96%", "motion": "stretches Sc–O and Zr–O"}, {"frequency_cm-1": 527, "symmetry": "E (⊥ c)", "relative_intensity": 3, "raman_active": true, "kinetic_energy": "O 97%", "motion": "stretches Sc–O"}, {"frequency_cm-1": 623, "symmetry": "A (∥ c)", "relative_intensity": 3, "raman_active": true, "kinetic_energy": "O 100%", "motion": "stretches Zr–O"}, {"frequency_cm-1": 660, "symmetry": "A (∥ c)", "relative_intensity": 0, "raman_active": true, "kinetic_energy": "O 99%", "motion": "stretches Sc–O"}]}, "structure": {"cell": {"a": 5.476, "c": 14.448}, "sites": [["Ca", "3a", 0, 0, 0], ["Sc", "3a", 0, 0, 0.2203], ["Sc", "3a", 0, 0, 0.7224], ["Zr", "3a", 0, 0, 0.5124], ["O", "9b", 0.0236, 0.3503, 0.7896], ["O", "9b", 0.0767, 0.7132, 0.2839]], "relaxed_in": "r²SCAN", "starting_structure": "a calculated one from the Alexandria database"}, "ground_state": {"method": "r²SCAN", "program": "dft", "energy_above_hull_meV_per_atom": 41, "magnetic_order": "none"}, "notes_on_the_results": {"notes": ["The second strongest line, at 404 cm⁻¹, is 94% as strong as the strongest, so a small error could make them change places.", "The Born charges, as means over directions and each element's atoms, are 2.51 for Ca, 3.91 for Sc, 4.92 for Zr and −2.54 for O. A line's dipole needn't follow from the mean Born charges, since their principal values run from 3.00 to 4.40 for Sc and from −3.54 to −1.54 for O."]}, "run_times": {"this_property": ["r²SCAN DFPT Γ-point phonons, permittivity and Born charges with their ground state (10 atoms, 98 k-points, further k-points of its own for the field's response): 40 s on 16 vCPUs (Intel Xeon)."]}}